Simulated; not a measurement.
{"formula": "FeS", "space_group": "P4/nmm", "property": "magnetocrystalline anisotropy and orbital moments", "method": {"name": "r²SCAN with spin–orbit coupling, by second variation with a local stand-in for r²SCAN's exchange–correlation kernel in the spins' response", "program": "dft", "known_error": "On insulators with first-row d³ or high-spin d⁵ ions in our tests, it missed the measured anisotropy by up to 0.35 meV per magnetic atom."}, "notes": ["The finest k-mesh has 1,000 points, with 89 empty bands and a smearing of 0.05 eV.", "In the calculated order, spins are opposed in half of the Fe–Fe pairs at 2.70 Å and in all at 3.82 Å. The real crystal's pattern can be another.", "The remaining notes are on the crystal's structure and ground state.", "In square sheets of Fe in tetrahedra, r²SCAN gives moments that are too large, and often a gap. Real crystals with such sheets are mostly metals, with smaller moments or, as in FeSe and LiFeAs, no magnetic order.", "r²SCAN+rVV10 can choose the wrong magnetic order, or give one to a crystal that really has none."], "caution": "Some of these results are doubtful; see the notes after them.", "structure": {"origin_choice": 2, "cell": {"a": 3.824, "c": 5.024}, "sites": [["Fe", "2a", 0.75, 0.25, 0], ["S", "2c", 0.25, 0.25, 0.2506]], "relaxed_in": "r²SCAN+rVV10", "starting_structure": "a measured one from the Crystallography Open Database"}, "values": {"anisotropy_constant_MJ_per_m3": null}, "ground_state": {"method": "r²SCAN+rVV10", "program": "dft", "energy_above_hull_meV_per_atom": 0, "magnetic_order": "antiferromagnetic"}, "notes_on_the_results": {"notes": ["None of the figures below is given as a value, since r²SCAN gives its sheets of Fe a gap and moments that are probably false, and with those it orders FeTe at ten times its measured temperature.", "Spin–orbit coupling is added to the collinear state by second variation. In r²SCAN the spin moments within atomic spheres are Fe ±2.93 μB. Without spin–orbit coupling, and on a rough k-mesh, the gap is about 0.6 eV.", "The easiest direction comes out as c. Spins along [1 −1 0] cost 0.061 meV per magnetic atom more, and along [110], the hardest, 0.139. The barrier between the first two is K = 0.267 MJ/m³, to within about 0.004 from the k-points and their smearing. In our tests on insulators semilocal functionals have missed by as much as this K, so which direction is easiest is in some doubt. The order has less symmetry than the crystal, and these directions are for one of its domains.", "In meV per magnetic atom, the energy along [1 −1 0] less that along c is made of +0.130 from spin–orbit coupling in second variation and −0.069 from the dipolar fields of every atom's moment, an anion's too (without a sample's shape). Half the change in each element's spin–orbit energy is Fe +0.142, S −0.013. That splits what two elements cause together equally between them, and would add up to the first part if second order were exact.", "Orbital moments within atomic spheres, in second variation, with the spins along c and then along [1 −1 0], and positive where parallel to the atom's spin: Fe 0.042 and 0.043 μB.", "The remaining notes are on the crystal's structure and ground state.", "Its volume ends 8% larger than in the measured structure from which it began, which is beyond the usual error.", "Only estimates put some other structures of this formula higher, so one may still be lower. They rest partly on stored DFT results in the DFT code's r²SCAN, shifted by a fit to the scale of the DFT code's r²SCAN+rVV10, and partly on a structure that a learned potential relaxed, and DFT didn't.", "In its magnetic order, a distortion strains the crystal by up to 2.0%, which is averaged out in the structure that is given."]}, "run_times": {"this_property": ["r²SCAN single point with force-theorem magnetic anisotropy (8 atoms, 5×5×5 k-mesh, spin-polarised): 27 s on 4 vCPUs (AMD EPYC).", "r²SCAN single point with force-theorem magnetic anisotropy (8 atoms, 5×5×5 k-mesh, 10×10×10 k-mesh for the non-self-consistent bands, spin-polarised): 22 s on 16 vCPUs (AMD EPYC).", "pymatgen, Ewald sums of magnetic dipoles: 1 s on 4 vCPUs (AMD EPYC).", "Together these used 7.7 vCPU-minutes."]}}